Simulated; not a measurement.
{"formula": "SrPbZn2F8", "space_group": "I-4", "property": "refractive index and optical absorption", "method": {"name": "r²SCAN by independent particles, moved to HSE06's gap, without excitons, local fields, phonons or spin–orbit coupling", "program": "dft", "known_error": "In our tests on 54 crystals with direct gaps over 1.2 eV, it missed the refractive index measured below the gap by 3% on average, while Abbe numbers were about a quarter too high, and absorption near the edge was often only half the measured."}, "notes": ["If p, d or f levels of Pb form a band edge, spin–orbit coupling mixes them, which can shrink the spread between polarisations.", "The onsets share the error of HSE06's gap. In our tests on ten halides of Tl or Pb, HSE06 without spin–orbit coupling missed the measured gap by 0.3 eV on average, either way.", "In our tests on five halides of Tl or Pb, HSE06's gap with the coupling was 0.4 to 1.0 eV narrower than the measured one.", "Coordinates of k are in the reciprocal axes of the conventional cell.", "The remaining notes are on the crystal's structure and ground state.", "Without spin–orbit coupling, the gap in r²SCAN of a halide of Tl or Pb is typically about 10% too narrow.", "With spin–orbit coupling a gap in r²SCAN is usually too narrow, so it needn't be nearer the real one than the gap without."], "caution": "Some of these results are doubtful; see the notes after them.", "values": {"refractive_index_at_long_wavelengths": 1.58, "electronic_permittivity": 2.48, "refractive_index_at_589_nm": 1.59, "birefringence_at_long_wavelengths": 0.003, "birefringence_at_589_nm": 0.003, "abbe_number": 54, "onset_of_direct_absorption_at_1_per_μm_eV": 6.56, "onset_above_band_gap_eV": 0.01, "onset_of_direct_absorption_at_10_per_μm_eV": 6.69, "direct_absorption_at_589_nm_per_μm": 0, "efficiency_of_an_ideal_solar_cell_0.5_μm_thick_by_direct_absorption_percent": 0.0}, "structure": {"cell": {"a": 5.476, "c": 11.723}, "sites": [["Sr", "2a", 0, 0, 0], ["Pb", "2c", 0, 0.5, 0.25], ["Zn", "2b", 0, 0, 0.5], ["Zn", "2d", 0, 0.5, 0.75], ["F", "8g", 0.1615, 0.2499, 0.8368], ["F", "8g", 0.1675, 0.7497, 0.4162]], "relaxed_in": "r²SCAN", "starting_structure": "a calculated one from the Alexandria database"}, "ground_state": {"method": "r²SCAN", "program": "dft", "energy_above_hull_meV_per_atom": 23, "magnetic_order": "none"}, "notes_on_the_results": {"notes": ["Every transition is moved up by 1.11 eV, which makes the least direct gap 6.55 eV, as in HSE06. That is also its band gap.", "The transition across r²SCAN's least direct gap, at the zone-boundary point k = (0, 0, 1), is allowed: its Kane energy 2|p|²/m is 2.35 eV, as a mean over polarisations (0.00 across c and 7.0 along c).", "Some polarisation reaches 1 per μm at 6.55 eV, and at 6.66 eV all of them do, a spread of 0.11 eV. By axis, it is first reached at 6.66 eV across c and 6.55 eV along c.", "Up to 14 eV, the mean ε₂, smoothed by 0.1 eV, has peaks of 2.4 at 6.9 eV, 2.7 at 8.1 eV, 1.7 at 10.3 eV and 1.6 at 11.2 eV.", "Spin–orbit coupling, which is left out, narrows the least direct gap by 0.37 eV, and may move the onsets by as much."]}, "run_times": {"this_property": ["HSE06 single point with band energies (12 atoms, 32 k-points, bands at 2 k-points): 16 s on 16 vCPUs (Intel Xeon).", "r²SCAN single point with independent-particle optics (12 atoms, 5×5×5 k-mesh, 95 bands, k·p interpolation between the k-points): 58 s on 4 vCPUs (Intel Xeon).", "r²SCAN single point with independent-particle optics (12 atoms, 5×5×5 k-mesh, 1 k-point for the optics, 29 empty bands): 13 s on 4 vCPUs (AMD EPYC).", "Together these used 9.0 vCPU-minutes."]}}